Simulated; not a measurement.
{"formula": "Sc2ZrTiP4", "space_group": "P2/m", "property": "Bader charges", "method": {"name": "r²SCAN, with Bader's analysis of the density", "program": "our DFT code", "known_error": "In our tests on over 100 crystals, our DFT code's and VASP's mean charges of an element differed by 0.01 e in the median, and by about 0.3 e at most, in perchlorates, where our DFT code's match a calculation with all the electrons."}, "notes": ["A Bader charge is not an oxidation state: in a salt it's usually smaller, and in an alloy it also counts how the atoms share the space.", "Our own script averages the atoms' charges, and gives any maximum of the density on a bond between two like atoms of a non-metal or metalloid to those atoms.", "Electrons between the atoms, as in an electride, count as an atom's unless the density has a maximum there."], "values": {"mean_charges_e": {"Sc": 1.66, "Zr": 1.81, "Ti": 1.59, "P": -1.68}, "mean_basin_volumes_Å3": {"Sc": 10.4, "Zr": 13.2, "Ti": 10.2, "P": 24.6}}, "structure": {"cell": {"a": 6.375, "b": 3.687, "c": 6.429, "beta": 109.36}, "sites": [["Sc", "1a", 0, 0, 0], ["Sc", "1e", 0.5, 0.5, 0], ["Zr", "1f", 0, 0.5, 0.5], ["Ti", "1g", 0.5, 0, 0.5], ["P", "2m", 0.2564, 0, 0.7466], ["P", "2n", 0.2605, 0.5, 0.2591]], "relaxed_in": "r²SCAN", "starting_structure": "a calculated one from the Alexandria database"}, "ground_state": {"method": "r²SCAN", "program": "our DFT code", "energy_above_hull_meV_per_atom": 48, "magnetic_order": "none"}, "run_times": {"this_property": ["Our DFT code, r²SCAN single point with Bader charges (8 atoms, 616 k-points): 11 s on 16 vCPUs (AMD EPYC)."]}}